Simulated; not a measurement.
{"formula": "BaMnSnF6", "space_group": "P3", "property": "phonon spectrum", "method": {"name": "harmonic phonons by finite displacements in r²SCAN+U", "program": "The DFT code for the forces and phonopy 4.13 for the interpolation, with our own scripts for the force constants and sums", "known_error": "In our tests of r²SCAN on magnetic insulators, mostly with a U, the highest optical frequency at Γ, without any longitudinal shift, was typically 1% from the measured one and at worst 35% (17 crystals), and the entropy, which lacks the spins' part, up to 22% too low (4)."}, "notes": ["The force constants are from frozen waves at 8 distinct wavevectors, on a superlattice that is at least 8 Å across.", "Its magnetic state has less symmetry than its space group, as has any distortion that comes with it, which can split modes, and where it makes two kinds of one named point, the softer is listed.", "The LO–TO splitting is from Born charges and ε∞ found by perturbation theory with PBEsol+U, on the crystal as relaxed in PBEsol+U, with a U of 3.9 eV on Mn, so the longitudinal modes and the highest frequency are less sure than the rest.", "The optical frequencies at Γ are without the shift of the longitudinal modes.", "On a superlattice under 10 Å across the displacements may be off by 5% or more, since it has few of the long waves on which they rest.", "The sums over the modes are given whether or not the crystal survives to each temperature, and leave out anharmonicity, thermal expansion and the spins' part.", "An instability between the calculated wavevectors could be missed, as could a weak one to a uniform strain.", "The Debye temperature is that of a Debye spectrum with the same mean frequency, and can lie far from the usual one, which rests on the sound waves.", "The dispersion's lines are in the reciprocal axes of the conventional cell, and run from Γ up to the wave that doubles the primitive cell. A point with * is interpolated, which is least sure for the lowest branches, and can make a real mode imaginary. At ζ = 0 the longitudinal modes have their shift for that direction. On a superlattice under 10 Å across, a low mode with * can be off by half or more, as one was in our test of HfVGe. The moments make some equivalent directions unlike. Each line is only one of those, and its indices don't say which.", "The values leave out spin–orbit coupling.", "The remaining notes are on the crystal's structure and ground state.", "In our tests on five chlorides and bromides, the gap in r²SCAN with a U was up to 1.5 eV too narrow. We have tested no fluoride, whose gap may be several eV too narrow.", "r²SCAN+U can choose the wrong magnetic order, or give one to a crystal that really has none."], "caution": "The crystal's structure or ground state is in some doubt; see the notes after the results.", "values": {"has_imaginary_modes": false, "highest_frequency_cm-1": 438, "optical_frequencies_at_gamma_cm-1": [81, 81, 84, 109, 121, 121, 134, 138, 138, 184, 184, 187, 212, 225, 225, 247, 247, 284, 284, 294, 337, 364, 364, 420], "highest_longitudinal_frequency_at_gamma_cm-1": 438, "frequencies_at_zone_boundary_cm-1": {"L": [29, 57, 72, 78, 85, 87, 114, 120, 129, 132, 140, 150, 172, 179, 202, 226, 234, 238, 252, 258, 270, 286, 313, 364, 370, 388, 408], "M": [51, 54, 65, 72, 78, 89, 104, 110, 122, 141, 145, 164, 170, 182, 218, 222, 230, 241, 250, 267, 283, 295, 319, 345, 366, 414, 427], "A": [61, 61, 84, 87, 87, 100, 100, 107, 129, 129, 135, 157, 182, 182, 208, 222, 222, 229, 248, 248, 274, 274, 285, 364, 364, 389, 427]}, "dispersion_cm-1": {"(ζ, 0, 0)": {"ζ = 0": [0, 0, 0, 81, 84, 109, 109, 121, 134, 135, 138, 177, 184, 187, 212, 212, 225, 228, 247, 256, 284, 294, 326, 337, 364, 420, 424], "ζ = 1/4*": [32, 36, 56, 76, 81, 95, 102, 115, 119, 137, 150, 169, 179, 189, 208, 222, 227, 238, 246, 260, 287, 291, 323, 342, 366, 416, 426], "ζ = 1/2": [51, 54, 65, 72, 78, 89, 104, 110, 122, 141, 145, 164, 170, 182, 218, 222, 230, 241, 250, 267, 283, 295, 319, 345, 366, 414, 427]}, "(ζ, ζ, 0)": {"ζ = 0": [0, 0, 0, 81, 84, 109, 109, 121, 134, 135, 138, 177, 184, 187, 212, 212, 225, 228, 247, 256, 284, 294, 326, 337, 364, 420, 424], "ζ = 1/3*": [53, 61, 67, 75, 75, 80, 109, 112, 131, 140, 152, 157, 172, 185, 199, 233, 234, 239, 254, 259, 277, 305, 317, 337, 379, 415, 419], "ζ = 1/2": [51, 54, 65, 72, 78, 89, 104, 110, 122, 141, 145, 164, 170, 182, 218, 222, 230, 241, 250, 267, 283, 295, 319, 345, 366, 414, 427]}, "(0, 0, ζ)": {"ζ = 0": [0, 0, 0, 81, 81, 85, 113, 121, 121, 138, 138, 145, 184, 184, 210, 225, 225, 231, 247, 247, 284, 284, 323, 364, 364, 376, 438], "ζ = 1/4*": [40, 40, 62, 82, 83, 93, 113, 114, 127, 131, 136, 150, 181, 184, 210, 222, 226, 230, 247, 248, 277, 280, 305, 364, 365, 382, 434], "ζ = 1/2": [61, 61, 84, 87, 87, 100, 100, 107, 129, 129, 135, 157, 182, 182, 208, 222, 222, 229, 248, 248, 274, 274, 285, 364, 364, 389, 427]}}, "density_of_states": {"bin_width_cm-1": 25, "percent_of_modes": [0, 4, 7, 11, 9, 11, 5, 6, 6, 10, 6, 6, 4, 1, 6, 2, 4, 1]}, "mean_frequency_cm-1": 199, "mean_frequency_by_element_cm-1": {"Ba": 99, "Mn": 193, "Sn": 113, "F": 231}, "debye_temperature_of_the_mean_frequency_K": 382, "widest_gap_cm-1": 11, "branch_groups": [{"branches": 23, "range_cm-1": [0, 326], "kinetic_energy_percent": {"F": 63, "Ba": 13, "Sn": 13, "Mn": 11}}, {"branches": 4, "range_cm-1": [337, 438], "kinetic_energy_percent": {"F": 85, "Mn": 12}}], "zero_point_energy_meV_per_atom": 37.1, "vibrational_free_energy_meV_per_atom": {"50 K": 36, "100 K": 33, "200 K": 15, "298 K": -13, "600 K": -140, "1000 K": -367}, "vibrational_entropy_J_per_K_mol_atoms": {"50 K": 3.7, "100 K": 10.7, "200 K": 22.8, "298 K": 31.4, "600 K": 48.0, "1000 K": 60.6}, "isochoric_heat_capacity_J_per_K_mol_atoms": {"50 K": 6.6, "100 K": 13.9, "200 K": 20.5, "298 K": 22.7, "600 K": 24.3, "1000 K": 24.7}, "isochoric_specific_heat_at_298_K_J_per_g_K": 0.481, "mean_on_site_force_constant_N_per_m": {"Ba": 100, "Mn": 157, "Sn": 135, "F": 71}, "rms_displacement_along_one_axis_at_298_K_Å": {"Ba": 0.107, "Mn": 0.111, "Sn": 0.11, "F": 0.139}, "rms_displacement_along_one_axis_at_0_K_Å": {"Ba": 0.04, "Mn": 0.048, "Sn": 0.042, "F": 0.071}, "rms_displacement_by_axis_at_298_K_Å": {"Ba": {"c": 0.094, "perpendicular to c": 0.114}, "Mn": {"c": 0.142, "perpendicular to c": 0.092}, "Sn": {"c": 0.11, "perpendicular to c": 0.11}, "F": {"c": 0.137, "perpendicular to c": 0.139}}}, "structure": {"cell": {"a": 6.056, "c": 4.402}, "sites": [["Ba", "1a", 0, 0, 0], ["Mn", "1b", "1/3", "2/3", 0.3502], ["Sn", "1c", "2/3", "1/3", 0.4294], ["F", "3d", 0.0827, 0.7726, 0.5275], ["F", "3d", 0.4547, 0.0252, 0.0979]], "relaxed_in": "r²SCAN+U (U = 1.7 eV on Mn)", "starting_structure": "a calculated one from the Alexandria database"}, "ground_state": {"method": "r²SCAN+U", "program": "dft", "energy_above_hull_meV_per_atom": 53, "magnetic_order": "antiferromagnetic", "kind_of_order_is_decided_in_this_method": false}, "notes_on_the_results": {"notes": ["The zone's boundary is listed only where a wave doubles the cell. The softest mode there has 48% of its kinetic energy on Ba, 25% on F and 19% on Mn.", "The forces are those of its calculated antiferromagnetic order at 0 K.", "The remaining notes are on the crystal's structure and ground state.", "The magnetic order is undecided, since the lowest states are too close to rank with confidence.", "The gap depends on the order: in r²SCAN+U and on the same k-points, another state, with a net moment of 5.0 μB per formula unit, has a gap that is 0.05 eV narrower."]}, "run_times": {"this_property": ["r²SCAN+U single point, 244 runs (spin-polarised): from 7 s (18 atoms, 48 k-points) to 34 s (36 atoms, 24 k-points) on 16 vCPUs, summing to 71 min.", "PBEsol+U single point (18 atoms, 36 k-points, spin-polarised): 23 s on 4 vCPUs (AMD EPYC).", "PBEsol+U single point (18 atoms, 150 k-points, spin-polarised): 23 s on 16 vCPUs (AMD EPYC).", "PBEsol+U relaxation (18 atoms, 36 k-points, spin-polarised, 6 steps): 17 s on 16 vCPUs (AMD EPYC).", "PBEsol+U single point with band energies, 2 runs (18 atoms, 150 k-points, spin-polarised): 43 s (bands at 77 k-points) and 83 s (bands at 155 k-points) on 16 vCPUs.", "PBEsol+U DFPT permittivity and Born charges with their ground state (18 atoms, 36 k-points, further k-points of its own for the field's response, spin-polarised): 38 s on 16 vCPUs (AMD EPYC).", "phonopy, phonon spectrum and thermal properties from given force constants (9 atoms): 3 s on 4 vCPUs (Intel Xeon).", "phonopy, phonon density of states from given force constants (9 atoms): 2 s on 4 vCPUs (Intel Xeon).", "phonopy, phonon dispersion from given force constants (9 atoms): 1 s on 4 vCPUs (Intel Xeon).", "Together these used 20 vCPU-hours."]}}